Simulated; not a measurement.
{"formula": "Cs3BiV2O8", "space_group": "P-3m1", "property": "spin–orbit splittings at the band edges", "method": {"name": "r²SCAN with spin–orbit coupling", "program": "dft", "known_error": "In our tests on 11 semiconductors with no atom heavier than tellurium, r²SCAN's split-off energies were typically 5% under the measured ones (in Carrier and Wei, arXiv:cond-mat/0403409), while its gaps are usually too narrow, and its spin splittings have had only one test against measurement (Sakano et al., arXiv:1205.3005)."}, "notes": ["The bands, and so the gap, were made self-consistent with spin–orbit coupling, with no atom moved.", "The crystal has an inversion, which with time reversal keeps every level twofold, so no band's spins are split.", "The remaining notes are on the crystal's structure and ground state.", "With spin–orbit coupling a gap in r²SCAN is usually too narrow, so it needn't be nearer the real one than the gap without."], "caution": "Some of these results are doubtful; see the notes after them.", "structure": {"cell": {"a": 6.184, "c": 8.299}, "sites": [["Cs", "1a", 0, 0, 0], ["Cs", "2d", "1/3", "2/3", 0.2815], ["Bi", "1b", 0, 0, 0.5], ["V", "2d", "1/3", "2/3", 0.7301], ["O", "2d", "1/3", "2/3", 0.9293], ["O", "6i", 0.1794, 0.8206, 0.6634]], "relaxed_in": "r²SCAN", "starting_structure": "a calculated one from the Alexandria database"}, "values": {"r²SCAN_gap_without_the_coupling_eV": 3.84, "r²SCAN_gap_with_the_coupling_eV": 3.31, "valence_top_at": "H", "conduction_bottom_at": "H", "valence_spin_splitting_meV": 0, "valence_spin_splitting_coefficient_α_eV_Å": 0, "conduction_spin_splitting_meV": 0, "conduction_spin_splitting_coefficient_α_eV_Å": 0}, "ground_state": {"method": "r²SCAN", "program": "dft", "energy_above_hull_meV_per_atom": 0, "magnetic_order": "none"}, "notes_on_the_results": {"notes": ["Without the coupling, the conduction edge at L has three levels within 402 meV. With it, the second pair of levels there lies 592 meV higher than the first, and the third 840 meV higher. The closest fit to one threefold level has a split-off energy of 660 meV. That doesn't count as a value, since levels so far apart may be unrelated, and fit by chance.", "Without the coupling, the valence edge isn't a threefold level that lies clear of the other bands, so it gets no split-off energy.", "The remaining notes are on the crystal's structure and ground state.", "Without spin–orbit coupling, a wide gap in r²SCAN of an oxide of Bi is typically within about 10% of the measured edge of absorption."]}, "run_times": {"this_property": ["r²SCAN+SOC single point with band energies (14 atoms, 36 k-points, with a search for the band edges over many further k-points): 16 s on 16 vCPUs (Intel Xeon)."]}}